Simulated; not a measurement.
{"formula": "K6CdBr8", "space_group": "Fm-3m", "property": "electric field gradients and quadrupole couplings", "method": {"name": "r²SCAN+rVV10", "program": "dft", "known_error": "In our tests on 74 crystals, 83 quadrupole couplings of various elements lay typically 10% from the measured ones, and within 25% four times in five, though small ones can be far off."}, "notes": ["The gradients are for atoms at rest. Vzz is the tensor's principal value of largest size. A coupling is the size of eQVzz/h, for the isotope's tabulated quadrupole moment Q (Stone, IAEA, INDC(NDS)-0833, 2021). A site's number counts its element's sites in the structure's order.", "The remaining notes are on the crystal's structure and ground state.", "The gap of a halide in r²SCAN+rVV10 is typically 25 to 35% too narrow, by our tests."], "structure": {"cell": {"a": 12.948}, "sites": [["K", "24d", 0, 0.25, 0.25], ["Cd", "4a", 0, 0, 0], ["Br", "8c", 0.25, 0.25, 0.25], ["Br", "24e", 0.2177, 0, 0]], "relaxed_in": "r²SCAN+rVV10", "starting_structure": "a calculated one, made by putting other elements into a structure from the Materials Project or the Crystallography Open Database and relaxing it with the learned potential PET-OMat"}, "values": {"sites": {"K": {"Vzz_1e21_V_per_m2": 0.98, "asymmetry": 0.63, "isotope": "39K", "quadrupole_coupling_size_MHz": 1.42, "highest_NQR_line_MHz": 0.757}, "Cd": {"Vzz_1e21_V_per_m2": 0.0}, "Br1": {"Vzz_1e21_V_per_m2": 0.0}, "Br2": {"Vzz_1e21_V_per_m2": 12.3, "asymmetry": 0.0, "Vzz_axis": "along ⟨100⟩ (towards a neighbouring Cd)", "isotope": "79Br", "quadrupole_coupling_size_MHz": 91.7, "highest_NQR_line_MHz": 45.9}}}, "ground_state": {"method": "r²SCAN+rVV10", "program": "dft", "energy_above_hull_meV_per_atom": 18, "magnetic_order": "none"}, "notes_on_the_results": {"notes": ["By Löwdin's projections, Br2's p orbital along the axis of Vzz holds 1.86 electrons, and the two across it 1.94 each on average. These counts move charge from anions to cations, so they compare only between sites with like neighbours, and to about 0.03 electron. In our tests an imbalance of under 0.2 electron followed the gradient poorly."]}, "run_times": {"this_property": ["r²SCAN+rVV10 single point with electric field gradients (15 atoms, 4×4×4 k-mesh): 12 s on 4 vCPUs (AMD EPYC).", "r²SCAN+rVV10 single point (15 atoms, 4×4×4 k-mesh): 16 s on 4 vCPUs (AMD EPYC).", "Together these used 1.9 vCPU-minutes."]}}